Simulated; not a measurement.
{"formula": "NaCuPtO4", "space_group": "C2/m", "property": "plasma frequency and Fermi velocity", "method": {"name": "r²SCAN+U (U = 3 eV on Cu)", "program": "The DFT code and BoltzTraP2 26.3.1", "known_error": "In our tests on 28 metals, its plasma frequencies missed the measured ones by 13% in the median and were mostly too high, most of all in the magnets Fe and FeSn, at 1.7 and 2.6 times the measured."}, "notes": ["BoltzTraP2 interpolated the bands from 488 irreducible k-points. The sums over the Fermi surface are at 300 K, without spin–orbit coupling. The plasma frequency is Drude's, unscreened. All electrons are taken to have one mean free path λ, which isn't calculated. Correlations that make electrons heavier are left out.", "These figures depend on the U, and this method can leave a real Mott insulator metallic.", "These are the figures of the magnetic order that is given, and can change much with that order.", "The remaining notes are on the crystal's structure and ground state.", "r²SCAN+U can choose the wrong magnetic order, or give one to a crystal that really has none.", "With a U, an order of the d orbitals can distort a crystal far more than it really does."], "caution": "Some of these results are doubtful; see the notes after them.", "structure": {"cell": {"a": 11.022, "b": 6.206, "c": 5.787, "beta": 121.09}, "sites": [["Na", "4i", 0.4104, 0, 0.6438], ["Cu", "2a", 0, 0, 0], ["Cu", "2c", 0, 0, 0.5], ["Pt", "4e", 0.25, 0.25, 0], ["O", "4i", 0.245, 0, 0.2148], ["O", "4i", 0.2775, 0, 0.8196], ["O", "8j", 0.0397, 0.2014, 0.7713]], "relaxed_in": "r²SCAN+U (U = 3 eV on Cu)", "starting_structure": "a calculated one from the Alexandria database"}, "values": {"plasma_frequency_eV": 1.4, "rms_fermi_velocity_1e5_m_per_s": 1.9, "resistivity_times_mean_free_path_1e-16_ohm_m2": 54.2, "lowest_plasma_frequency_eV": 0.04, "highest_plasma_frequency_eV": 2.38, "resistivity_times_mean_free_path_along_best_axis_1e-16_ohm_m2": 19.6, "resistivity_times_mean_free_path_along_worst_axis_1e-16_ohm_m2": null}, "ground_state": {"method": "r²SCAN+U", "program": "dft", "energy_above_hull_meV_per_atom": 24, "magnetic_order": "antiferromagnetic"}, "notes_on_the_results": {"notes": ["The plasma frequency is 2.38 eV along b, 0.46 along a and 0.04 normal to the ab plane, with a root mean square of 1.40. On their own k-mesh, these sums have 0.25 states per eV and atom at the Fermi level.", "The resistivity times λ is 19.6 × 10⁻¹⁶ Ω m² along b, 240 along a and 36000 normal to the ab plane, with a harmonic mean of 54.2. A product of over 999 isn't given as a value, since it is only rough, and the k-mesh's noise can make it far too low.", "A plasma frequency under 0.2 eV may be mostly the k-mesh's noise.", "Its free electrons move almost only along one direction. Such a metal often opens a gap by a Peierls distortion, which needs a larger cell or less symmetry than the relaxation allows.", "The remaining notes are on the crystal's structure and ground state.", "The crystal's relaxation began in space group Imma with 14 atoms in the primitive cell, and didn't keep that symmetry.", "Against the structure on which the magnetic orders were first compared, the lowest one's relaxation strains the crystal by up to 1.1% and shifts atoms by up to 0.16 Å.", "The crystal comes out as a metal with its U, which suits insulators: a U favours moments, and an order of charges or orbitals that would open a gap can be missed."]}, "run_times": {"this_property": ["r²SCAN+U single point with band energies, 6 runs (28 atoms, 288 k-points, spin-polarised): from 38 s (bands at 69 k-points) to 5.1 min (bands at 244 k-points) on 16 vCPUs, summing to 17 min.", "BoltzTraP2, band interpolation and Boltzmann transport, 3 runs (28 atoms, 12 bands): from 4 s (69 irreducible k-points) to 5 s (488 irreducible k-points) on 4 vCPUs (AMD EPYC), summing to 13 s.", "Together these used 4.5 vCPU-hours."]}}